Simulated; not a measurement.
{"property": "capture of carriers at a defect's level", "host": "Hf₀.₅Zr₀.₅O₂ in hafnia's polar orthorhombic form, with Hf and Zr in alternate (001) planes", "formula": "HfZrO4", "space_group": "Pc", "defect": "Cu on a site of Hf", "symbol": "Cu_Hf", "level": "(-1/-2)", "series": ["Capture at the levels of Cu_Hf in Hf₀.₅Zr₀.₅O₂ in hafnia's polar orthorhombic form, with Hf and Zr in alternate (001) planes", "Capture at the (-1/-2) level of Cu_Hf in Hf₀.₅Zr₀.₅O₂ in hafnia's polar orthorhombic form, with Hf and Zr in alternate (001) planes, alone and with a neighbouring defect", "Capture at the (-1/-2) level of defects on a site of Hf in Hf₀.₅Zr₀.₅O₂ in hafnia's polar orthorhombic form, with Hf and Zr in alternate (001) planes", "Capture at the (-1/-2) level of Cu on a cation's site, in several hosts"], "method": "Every value is calculated by DFT, and not measured, in our plane-wave PAW DFT code. Each is under its method's name: the screened hybrid HSE06; DD-r²SCAN, which is r²SCAN with a share of 1/ε∞ = 0.205 of unscreened exact exchange; the middle-range hybrid HISS; or plain r²SCAN, whose gap is too narrow. The cell has 144 sites, on r²SCAN's lattice, with one mean-value k-point and smooth cutoffs centred on 510 eV (HSE06 and HISS) and 540 eV (DD-r²SCAN and r²SCAN). Each charge's start came from a search of many sites, shapes and spins in r²SCAN and HSE06. HSE06 relaxed those starts. To find two states that a downhill path joins, one charge's structure is then given the other charge and relaxed. Each method relaxed both states at those spins, and followed each along the line through the minima, with closed shells kept unpolarised. Lower electronic states were searched for at both minima's structures, and not at the other points. The points take a looser SCF tolerance than the default, which moved a test's energy by under 0.2 meV. Where the carrier leaves its orbital on the defect, the difference of the two curves is extended as a straight line. Levels have Kumagai and Oba's correction (Phys. Rev. B 89, 195205), and count from that method's own band edges. The ions beyond the cell are added, as a second vibration that a point charge displaces, to the relaxation energies, Huang–Rhys factors, light, barriers and cross-sections. Cross-sections follow Alkauskas, Yan and Van de Walle (Phys. Rev. B 90, 075202), on each method's anharmonic curves. All take HSE06's electron–phonon coupling with the bands within 26 meV of the edge, uncorrected for the cell's charge, and a point charge's Sommerfeld factor at HSE06's harmonic mean mass. That analysis is by our own code. There is no spin–orbit coupling, dispersion term, vibrational entropy or narrowing of the gap by vibrations.", "lab_check": {"result": "This kind missed most of the marks that were set before it was compared with measurements. Only its levels passed. The figures are HSE06's, mostly for Si, Ge and GaN, and no gate oxide or silicon nitride was checked.", "levels": "Passed in HSE06 and DD-r²SCAN, and missed in the other two. 55 of 57 were found, and missed by 0.13 eV on average (10% of the gap), and by up to 0.67. DD-r²SCAN's missed by 0.13, HISS's by 0.18 and r²SCAN's by 0.28. Differences within a host missed by 0.14 eV, which is 90% of their mean size, though those over 0.2 eV had the right sign in 93% of pairs. The only three in oxides (Ga₂O₃ and ZnO) were all about 0.4 eV too shallow (34 to 71% of their depth). HSE06's gaps of GaN and AlN are 8% too narrow, and the other hybrids' 5 to 16% too wide. Oxides' gaps may be further off.", "relaxation_energies": "Missed. 20 were too large by 0.17 eV on average (53% of the measured mean), as an offset and not a factor, and the other hybrids' were larger still. In GaN about 0.07 eV of that comes from how the measured ones are defined. Changes within a host were good to 28%, and those over 0.1 eV had the right sign in 96% of pairs. Ten phonon energies were 37% too low, largely as they leave out the ions beyond the cell.", "light": "Missed. All 16 energies were too low, by 0.45 eV on average (17%; DD-r²SCAN's missed by 12% and HISS's by 11%) and by up to 1.3 in ZnO, though changes over 0.2 eV within a host all had the right sign. Ten widths in GaN were within 11% on average, but their order was unreliable.", "cross_sections": "Missed badly. 30 of 44 got a value. The 16 that release under three times their relaxation energy were off by a median factor of 10, and by up to 10⁵. The other 14 were off by a median factor of about 6,000, and by up to 10¹⁰ or more, nearly all too low, as were all 7 at attractive centres.", "barriers": "Missed. The cross-sections' own had a value for only 11, which missed by 0.02 eV on average, or as much as their size. Of the 16 classical barriers on the curves, 8 were under 0.1 eV, and the rest were 0.12 to 2.3 eV. So a high barrier or a small cross-section here doesn't show that the real capture is slow."}, "known_error": "A random sample, of 69 levels of 25 defects, was repeated in HSE06 in a cell about twice as large, at one k-point. In gaps over 2 eV the levels moved by 0.3% of the gap on average, the relaxation energies by 1.5% of their mean and the barriers by 5% of theirs. In narrower gaps those were 1.3%, 7% and 27%, the last mostly in a few cases. Cross-sections typically moved under twofold, but at worst by over 10⁵ (in Ge). By the later, fuller set of those repeats, about one in nine distances between the minima, and one in seven Huang–Rhys factors, moved by 10% or more. Searching 26 crossings in all coordinates changed their barriers by about 20% of their mean, and lowered 5 by over 0.1 eV. In a small cell, VASP's HSE06 repeated 172 sums of the two relaxation energies to 0.3% of their mean in the wider gaps, and to 0.5% in the narrower. In one more it ended in another electronic state, and was 55% higher. A barrier that rests on an extended curve is rough. Searching 47 defects again, with three times the random moves, found a state that was over 0.1 eV lower at 5 of their 154 stable charges (3%), all in oxides.", "definitions": "Q is the mass-weighted distance along the straight line from the higher charge's minimum (x = 0) to the lower's (x = 1). A charge's relaxation energy is its energy at the other's structure above its own minimum. Its phonon energy is from the cell's curvature along Q about that minimum, and its Huang–Rhys factor counts the phonons in its relaxation. A barrier on the curves is the least classical energy at which the two states meet, with the carrier at its band's edge. Tunnelling or a crossing off the line can make a real activation energy far lower, and a repulsive centre's field adds to it. Marcus's is (released − λ)²/4λ, for the mean relaxation energy λ, where the two are within twofold. A capture is inverted if it releases more than the final charge's relaxation energy. Light's energies are vertical ones, between the level and that band's edge. They're given where they lie in the gap and both charges keep the carrier on the defect, and don't show that it glows. A width is at half height, for a Gaussian. It takes one vibration along the line for all those in the cell, and so is narrower than they would give wherever soft and stiff ones both take part. A cross-section is for direct capture by many phonons alone, into one final structure, and is the coefficient over √(3kT/m), with the density-of-states mass. It leaves out capture through excited or hydrogen-like states, other vibrations, Auger capture and light, so a real one can be far larger. The carrier is taken to be in its band, though many oxides trap holes by themselves. A host's atom between the sites, with an empty site beside it, has sometimes just swung aside by about 1 Å, with its bonds whole. A small v is a vacancy.", "notes_with_values_in_HSE06_unless_they_name_another_method": ["In this host HSE06 traps a hole with no defect, about 0.35 eV from its band's edge. So a defect binds one only by as much as its level is deeper than that."], "band_gap_eV": {"HSE06": 5.62, "DD-r²SCAN": 6.33, "HISS": 6.49, "r²SCAN": 4.47}, "level_above_valence_band_eV": {"HSE06": 1.41, "DD-r²SCAN": 1.84, "HISS": 1.65, "r²SCAN": 1.25}, "distance_between_the_minima_u½Å": {"HSE06": 1.94, "DD-r²SCAN": 1.96, "HISS": 1.9, "r²SCAN": 2.02}, "longest_move_of_an_atom_Å": {"HSE06": 0.23, "DD-r²SCAN": 0.23, "HISS": 0.22, "r²SCAN": 0.25}, "part_of_each_relaxation_energy_from_ions_beyond_the_cell_eV": 0.29, "states": [{"charge": -1, "net_spin_μB": 2, "structure_in_HSE06": "One Cu lies 0.32 Å from a 7-fold site of Hf, with 6 O at 1.92 to 2.45 Å.", "relaxation_energy_eV": {"HSE06": 0.94, "DD-r²SCAN": 1.0, "HISS": 1.06, "r²SCAN": 0.82}, "phonon_energy_meV": {"HSE06": 43, "DD-r²SCAN": 45, "HISS": 48, "r²SCAN": 38}, "Huang_Rhys_factor": {"HSE06": 19.0, "DD-r²SCAN": 20.0, "HISS": 20.0, "r²SCAN": 17.0}}, {"charge": -2, "net_spin_μB": 1, "structure_in_HSE06": "One Cu lies on a 7-fold site of Hf, with 6 O at 1.98 to 2.56 Å.", "relaxation_energy_eV": {"HSE06": 1.0, "DD-r²SCAN": 1.05, "HISS": 1.11, "r²SCAN": 0.89}, "phonon_energy_meV": {"HSE06": 37, "DD-r²SCAN": 38, "HISS": 41, "r²SCAN": 33}, "Huang_Rhys_factor": {"HSE06": 23.0, "DD-r²SCAN": 24.0, "HISS": 24.0, "r²SCAN": 22.0}}], "electron_capture": {"reaction": "Cu_Hf(-1) + e⁻ → Cu_Hf(-2)", "centre": "repulsive", "energy_released_eV": {"HSE06": 4.2, "DD-r²SCAN": 4.49, "HISS": 4.84, "r²SCAN": 3.22}, "barrier_rests_on_an_extended_curve_in": "HSE06, DD-r²SCAN, HISS and r²SCAN", "barrier_on_the_curves_eV": {"HSE06": "over 2.5", "DD-r²SCAN": "over 2.5", "HISS": "over 2.5"}, "Marcus's_barrier_eV": {"HSE06": "over 2.5", "DD-r²SCAN": "over 2.5", "HISS": "over 2.5", "r²SCAN": 1.65}, "emitted_light_eV": {"HSE06": 3.2, "DD-r²SCAN": 3.44, "HISS": 3.73, "r²SCAN": 2.33}, "its_width_at_0_K_eV": {"HSE06": 0.55, "DD-r²SCAN": 0.57, "HISS": 0.59, "r²SCAN": 0.51}, "absorbed_light_that_frees_the_carrier_eV": {"HSE06": 5.15, "DD-r²SCAN": 5.49, "HISS": 5.9, "r²SCAN": 4.03}, "doubts_on_the_cross_section": "In HSE06 the capture releases over three times its relaxation energy, where one vibration gives far too little, and other routes usually take over.", "direct_multiphonon_cross_section_at_300_K_cm²": {"HSE06": "under 1e-24", "DD-r²SCAN": "under 1e-24", "HISS": "under 1e-24", "r²SCAN": "under 1e-24"}, "in_HSE06": {"coupling_eV_per_u½Å": 0.012, "coupling_taken_at": "Cu_Hf(-2)", "Sommerfeld_factor_at_300_K": 0.015}}, "hole_capture": {"reaction": "Cu_Hf(-2) + h⁺ → Cu_Hf(-1)", "centre": "attractive", "energy_released_eV": {"HSE06": 1.41, "DD-r²SCAN": 1.84, "HISS": 1.65, "r²SCAN": 1.25}, "barrier_rests_on_an_extended_curve_in": "r²SCAN", "barrier_on_the_curves_eV": {"HSE06": 0.07, "r²SCAN": 0.07}, "Marcus's_barrier_eV": {"HSE06": 0.05, "DD-r²SCAN": 0.16, "HISS": 0.07, "r²SCAN": 0.05}, "emitted_light_eV": {"HSE06": 0.47, "DD-r²SCAN": 0.84, "HISS": 0.6, "r²SCAN": 0.43}, "its_width_at_0_K_eV": {"DD-r²SCAN": 0.51}, "absorbed_light_that_frees_the_carrier_eV": {"HSE06": 2.42, "DD-r²SCAN": 2.89, "HISS": 2.76, "r²SCAN": 2.13}, "doubts_on_the_cross_section": "A value over 1.7e-14 cm² passes what s-wave scattering allows at 300 K, so it only shows that the capture is very fast.", "direct_multiphonon_cross_section_at_300_K_cm²": {"HSE06": 3.4e-14, "DD-r²SCAN": 1.4e-15, "HISS": 1.5e-14, "r²SCAN": 4.5e-14}, "its_range_among_the_hybrids_in_decades": 1.4, "in_HSE06": {"coupling_eV_per_u½Å": 0.026, "coupling_taken_at": "Cu_Hf(-1)", "Sommerfeld_factor_at_300_K": 18.0, "coefficient_at_300_K_cm³_per_s": 2.5e-07, "cross_section_cm²": {"150 K": 4.8e-14, "450 K": 3.1e-14}, "its_activation_energy_near_300_K_eV": -0.01}}, "agreement_between_methods": {"the_level_lies": {"in the gap's lower half": "HSE06, DD-r²SCAN, HISS and r²SCAN"}, "the_lower_barrier_on_the_curves_is": {"the hole's": "HSE06, DD-r²SCAN, HISS and r²SCAN"}, "the_electron's_capture_is": {"inverted": "HSE06, DD-r²SCAN, HISS and r²SCAN"}, "the_hole's_capture_is": {"inverted": "HSE06, DD-r²SCAN, HISS and r²SCAN"}, "range_of_λ_among_the_hybrids_as_percent_of_its_mean": 11}, "atoms_in_HSE06": {"orbital_that_takes_the_carrier": "By Löwdin's projections at x = 0.5 and one k-point, which can make like atoms differ, it has 45% on Cu1 (mostly d) and 25% on O1 (mostly p), and 1% on the half of the atoms that is furthest from the defect.", "bonds_and_near_distances_that_change_most_Å_from_-1_to_-2": ["O1–O2 2.98 → 3.27", "O1–Cu1 1.921 → 2.203", "O1–O3 2.85 → 3.09", "O6–Cu1 2.445 → 2.556", "O5–Cu1 2.083 → 2.190", "Zr1–O1 2.157 → 2.052", "O1–Zr2 2.035 → 1.951", "Zr3–O2 2.148 → 2.088"], "columns": "atom | place at x = 0, in Å from the defect's middle | move to x = 1, in Å | moments at x = 0 and 1, in μB | Bader charges likewise", "nearest_atoms": ["Cu1 | 0.00 0.00 0.00 | -0.07 0.02 -0.07 | 1.04 0.78 | 1.50 1.32", "O1 | 0.39 0.85 1.68 | 0.02 0.01 0.23 | 0.24 0.00 | -1.20 -1.32", "O2 | -1.00 1.47 -0.89 | -0.05 0.04 -0.05 | 0.15 0.06 | -1.27 -1.32", "O3 | 1.57 0.84 -0.92 | 0.00 0.01 -0.04 | 0.15 0.06 | -1.28 -1.33", "O4 | -1.49 -1.09 0.95 | -0.05 -0.01 0.01 | 0.12 0.04 | -1.30 -1.34", "O5 | 1.11 -1.45 1.00 | 0.00 -0.03 0.01 | 0.13 0.04 | -1.29 -1.35", "O6 | 0.99 -1.61 -1.56 | 0.07 -0.08 -0.05 | 0.04 0.00 | -1.35 -1.36", "Zr1 | 2.19 -0.16 2.30 | -0.04 0.01 0.00 | 0.00 0.00 | 2.74 2.73", "Zr2 | -0.49 2.57 2.33 | 0.01 -0.03 0.02 | 0.01 0.00 | 2.73 2.71", "Zr3 | -0.45 2.47 -2.71 | -0.02 0.00 0.00 | 0.01 0.00 | 2.74 2.73", "O7 | 1.60 0.86 4.11 | 0.06 -0.06 0.13 | 0.02 0.00 | -1.37 -1.38"]}, "curves_in_HSE06": {"columns": "x | Q in u½Å | the cell's energy in eV above its own minimum, of Cu_Hf(-1) | of Cu_Hf(-2). Brackets mark a point that the curve leaves out, as one charge's electrons are changing their state there or before it, and a dash one that wasn't obtained.", "points": ["-1.43 | -2.76 | 2.648 | –", "-1.11 | -2.15 | 1.442 | –", "-0.78 | -1.51 | 0.639 | (2.451)", "-0.43 | -0.83 | 0.174 | 1.578", "0.00 | 0.00 | 0.000 | 0.719", "0.25 | 0.48 | 0.049 | 0.388", "0.50 | 0.97 | 0.185 | 0.166", "0.75 | 1.45 | 0.392 | 0.040", "1.46 | 2.84 | 1.240 | 0.126", "2.02 | 3.92 | (1.777) | 0.579", "2.62 | 5.08 | – | 1.378", "3.28 | 6.35 | – | 2.577"]}, "host_crystal": {"primitive_cell_Å": ["0.0000 5.0511 0.0000", "-0.0077 0.0000 5.0781", "5.2654 0.0000 -0.0080"], "supercell_matrix": [[-2, 1, -1], [1, -2, -1], [-1, -2, 1]], "nearest_image_Å": 12.5, "means_over_directions_in_r²SCAN": {"optical_permittivity": 4.88, "static_permittivity": 23.6, "mean_longitudinal_optical_phonon_meV": 83}, "masses_of_one_band_and_valley_in_HSE06": {"electron": {"density_of_states": 1.8, "harmonic_mean": 1.8}, "hole": {"density_of_states": 2.5, "harmonic_mean": 1.7}}}, "run_times": ["HSE06 relaxation and search for lower electronic states in our DFT code, 3 runs (144 atoms): 29 to 47 s each on one H100.", "HSE06 in our DFT code: both charges' relaxations, the points of both curves, and the searches for lower electronic states (144 atoms): 268 s on one H100.", "HSE06 relaxation of the perfect supercell, and band edges in the primitive cell, in our DFT code (144 atoms): 24 s on one H200.", "HSE06 electron–phonon couplings with the band edges in our DFT code (144 atoms): 196 s on one H100.", "DD-r²SCAN in our DFT code: both charges' relaxations, the points of both curves, and the searches for lower electronic states (144 atoms): 330 s on one H100.", "DD-r²SCAN relaxation of the perfect supercell, and band edges in the primitive cell, in our DFT code (144 atoms): 24 s on one H200.", "HISS in our DFT code: both charges' relaxations, the points of both curves, and the searches for lower electronic states (144 atoms): 357 s on one H100.", "HISS relaxation of the perfect supercell, and band edges in the primitive cell, in our DFT code (144 atoms): 34 s on one H200.", "r²SCAN in our DFT code: both charges' relaxations, the points of both curves, and the searches for lower electronic states (144 atoms): 2,524 s on 32 vCPUs (Intel Xeon).", "r²SCAN relaxation of the perfect supercell, and band edges in the primitive cell, in our DFT code (144 atoms): 17 s on 32 vCPUs (AMD EPYC)."]}